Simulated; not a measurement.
{"series": "Wet etching by HF, with 3 further water molecules: Si–OSiH₃, with OH or NH₂ on the centre", "what_changes": "the number of NH₂ groups on the centre", "about": "These values are gathered from the members' own records, and the series may have further members that aren't given here. A pair of members is compared in the methods that have both. The methods disagree on it if two put it in opposite orders, each by more than any stated margin, and it's otherwise too close to tell if one is within that margin. Signs are counted likewise. A percentage is null where the mean size is within the margin. Agreement between methods doesn't show that they're right.", "quantities": [{"quantity": "the free-energy barrier at 25 °C, in kJ/mol, as the largest rise from the separate reactants, their complex or an intermediate", "methods_and_checks": ["Each cluster is a free molecule, whose name gives the bond that breaks after a dash, or as atoms 1 and 2 of its SMILES, and one step's rate isn't a film's etch rate. The functionals' values are def2-TZVPD single points by PySCF 2.15.1, in SMD water unless another continuum is named, on B3LYP-D4's structures, which a learned potential proposed, and with B3LYP-D4's vibrations. Any CCSD(T) is Psi4 1.11's DLPNO, with MP2's correction to the basis limit and ωB97M-V's solvation. The separate reactants are the cluster alone, and the etchant with its waters, each at 1 mol/L but for water, which is pure. Every method's barrier is along the path whose top is the lowest found by ωB97M-V, though it may start from a minimum beside that path, and every method's highest free energy is on that same path, which needn't be the lowest by the other methods. These calculations missed their check against measurements. ωB97M-V's barriers are 13 kJ/mol (17%) off on average for molecules in water, and order 49 of 53 clearly different pairs rightly, but its differences are about as far off as the measured ones are large. Against films' etch rates it's 27 kJ/mol (30%) off for Si, Ge and their compounds, and 44 (54%) too low for metals' oxides. It orders only 24 of 35 clear pairs of films rightly, and wrongly makes nitride faster than silica in dilute HF, and Ge slower than Si in H₂O₂."]}, {"quantity": "the path's highest free energy above the separate reactants at 25 °C, in kJ/mol", "methods_and_checks": ["Each cluster is a free molecule, whose name gives the bond that breaks after a dash, or as atoms 1 and 2 of its SMILES, and one step's rate isn't a film's etch rate. The functionals' values are def2-TZVPD single points by PySCF 2.15.1, in SMD water unless another continuum is named, on B3LYP-D4's structures, which a learned potential proposed, and with B3LYP-D4's vibrations. Any CCSD(T) is Psi4 1.11's DLPNO, with MP2's correction to the basis limit and ωB97M-V's solvation. The separate reactants are the cluster alone, and the etchant with its waters, each at 1 mol/L but for water, which is pure. Every method's barrier is along the path whose top is the lowest found by ωB97M-V, though it may start from a minimum beside that path, and every method's highest free energy is on that same path, which needn't be the lowest by the other methods. These calculations missed their check against measurements. ωB97M-V's barriers are 13 kJ/mol (17%) off on average for molecules in water, and order 49 of 53 clearly different pairs rightly, but its differences are about as far off as the measured ones are large. Against films' etch rates it's 27 kJ/mol (30%) off for Si, Ge and their compounds, and 44 (54%) too low for metals' oxides. It orders only 24 of 35 clear pairs of films rightly, and wrongly makes nitride faster than silica in dilute HF, and Ge slower than Si in H₂O₂."], "members": [{"member": "Si(OH)₃–OSiH₃", "ωB97M-V": 56.7, "PBE0-D3(BJ)": 58.3, "r²SCAN-D4": 49.1, "LC-ωPBE-D3(BJ)": 59.0, "CCSD(T)": 66.8, "ωB97M-V in C-PCM": 67.5}, {"member": "Si(NH₂)(OH)₂–OSiH₃", "ωB97M-V": 31.3, "PBE0-D3(BJ)": 33.9, "r²SCAN-D4": 18.1, "LC-ωPBE-D3(BJ)": 30.2, "CCSD(T)": 43.6, "ωB97M-V in C-PCM": 38.8}, {"member": "Si(NH₂)₂(OH)–OSiH₃", "ωB97M-V": 25.8, "PBE0-D3(BJ)": 26.4, "r²SCAN-D4": 18.9, "LC-ωPBE-D3(BJ)": 24.9, "CCSD(T)": 33.8, "ωB97M-V in C-PCM": 33.4}, {"member": "Si(NH₂)₃–OSiH₃", "ωB97M-V": 30.6, "PBE0-D3(BJ)": 29.9, "r²SCAN-D4": 25.3, "LC-ωPBE-D3(BJ)": 27.7, "CCSD(T)": 38.5, "ωB97M-V in C-PCM": 37.0}], "agreement": {"margin": 4.0, "all methods": {"on_each_member's_sign": {"agree": 4, "disagree": 0}, "on_each_pair's_order": {"agree": 3, "disagree": 1, "too_close_to_tell": 2}}, "PBE0-D3(BJ) against ωB97M-V": {"on_each_member's_sign": {"agree": 4, "disagree": 0}, "on_each_pair's_order": {"agree": 4, "disagree": 0, "too_close_to_tell": 2}, "mean_difference": 1.02, "mean_absolute_difference_as_percent_of_the_mean_size": 3.8, "mean_absolute_difference_in_changes_between_members_as_percent_of_their_mean_size": 11.7}, "r²SCAN-D4 against ωB97M-V": {"on_each_member's_sign": {"agree": 4, "disagree": 0}, "on_each_pair's_order": {"agree": 4, "disagree": 0, "too_close_to_tell": 2}, "mean_difference": -8.25, "mean_absolute_difference_as_percent_of_the_mean_size": 22.9, "mean_absolute_difference_in_changes_between_members_as_percent_of_their_mean_size": 26.1}, "LC-ωPBE-D3(BJ) against ωB97M-V": {"on_each_member's_sign": {"agree": 4, "disagree": 0}, "on_each_pair's_order": {"agree": 4, "disagree": 0, "too_close_to_tell": 2}, "mean_difference": -0.65, "mean_absolute_difference_as_percent_of_the_mean_size": 5.0, "mean_absolute_difference_in_changes_between_members_as_percent_of_their_mean_size": 16.9}, "CCSD(T) against ωB97M-V": {"on_each_member's_sign": {"agree": 4, "disagree": 0}, "on_each_pair's_order": {"agree": 5, "disagree": 0, "too_close_to_tell": 1}, "mean_difference": 9.57, "mean_absolute_difference_as_percent_of_the_mean_size": 26.5, "mean_absolute_difference_in_changes_between_members_as_percent_of_their_mean_size": 16.4}, "ωB97M-V in C-PCM against ωB97M-V": {"on_each_member's_sign": {"agree": 4, "disagree": 0}, "on_each_pair's_order": {"agree": 4, "disagree": 0, "too_close_to_tell": 2}, "mean_difference": 8.07, "mean_absolute_difference_as_percent_of_the_mean_size": 22.4, "mean_absolute_difference_in_changes_between_members_as_percent_of_their_mean_size": 14.2}}}, {"quantity": "the free energy of the whole reaction with the neutral reagent, between separate molecules with no explicit water at 25 °C, in kJ/mol", "methods_and_checks": ["Each cluster is a free molecule, whose name gives the bond that breaks after a dash, or as atoms 1 and 2 of its SMILES, and one step's rate isn't a film's etch rate. The functionals' values are def2-TZVPD single points by PySCF 2.15.1, in SMD water unless another continuum is named, on B3LYP-D4's structures, which a learned potential proposed, and with B3LYP-D4's vibrations. Any CCSD(T) is Psi4 1.11's DLPNO, with MP2's correction to the basis limit and ωB97M-V's solvation. The separate reactants are the cluster alone, and the etchant with its waters, each at 1 mol/L but for water, which is pure.", "Against eight measured equilibria, ωB97M-V's net reactions are 28 kJ/mol (109%) too favourable for the four in which HF replaces a borate's OH, and 6 (47%) off on average for the rest.", "Against the NBS tables (Wagman et al., J. Phys. Chem. Ref. Data 11, Suppl. 2, 1982), ωB97M-V in SMD hydrates a lone HF 14 kJ/mol (43%) too weakly, and a water 4 kJ/mol (16%) too strongly, which by itself makes the side with HF too high."], "members": [{"member": "Si(OH)₃–OSiH₃", "ωB97M-V": -29.5, "PBE0-D3(BJ)": -27.8, "r²SCAN-D4": -32.4, "LC-ωPBE-D3(BJ)": -26.5, "CCSD(T)": -28.0, "ωB97M-V in C-PCM": -26.4}, {"member": "Si(NH₂)(OH)₂–OSiH₃", "ωB97M-V": -33.1, "PBE0-D3(BJ)": -31.2, "r²SCAN-D4": -35.5, "LC-ωPBE-D3(BJ)": -30.6, "CCSD(T)": -31.0, "ωB97M-V in C-PCM": -29.8}, {"member": "Si(NH₂)₂(OH)–OSiH₃", "ωB97M-V": -36.8, "PBE0-D3(BJ)": -34.5, "r²SCAN-D4": -38.9, "LC-ωPBE-D3(BJ)": -34.2, "CCSD(T)": -34.3, "ωB97M-V in C-PCM": -33.5}, {"member": "Si(NH₂)₃–OSiH₃", "ωB97M-V": -39.3, "PBE0-D3(BJ)": -36.9, "r²SCAN-D4": -40.5, "LC-ωPBE-D3(BJ)": -37.2, "CCSD(T)": -36.2, "ωB97M-V in C-PCM": -35.8}], "agreement": {"margin": 4.0, "all methods": {"on_each_member's_sign": {"agree": 4, "disagree": 0}, "on_each_pair's_order": {"agree": 3, "disagree": 0, "too_close_to_tell": 3}}, "PBE0-D3(BJ) against ωB97M-V": {"on_each_member's_sign": {"agree": 4, "disagree": 0}, "on_each_pair's_order": {"agree": 3, "disagree": 0, "too_close_to_tell": 3}, "mean_difference": 2.07, "mean_absolute_difference_as_percent_of_the_mean_size": 6.0, "mean_absolute_difference_in_changes_between_members_as_percent_of_their_mean_size": 7.6}, "r²SCAN-D4 against ωB97M-V": {"on_each_member's_sign": {"agree": 4, "disagree": 0}, "on_each_pair's_order": {"agree": 3, "disagree": 0, "too_close_to_tell": 3}, "mean_difference": -2.15, "mean_absolute_difference_as_percent_of_the_mean_size": 6.2, "mean_absolute_difference_in_changes_between_members_as_percent_of_their_mean_size": 16.3}, "LC-ωPBE-D3(BJ) against ωB97M-V": {"on_each_member's_sign": {"agree": 4, "disagree": 0}, "on_each_pair's_order": {"agree": 3, "disagree": 0, "too_close_to_tell": 3}, "mean_difference": 2.55, "mean_absolute_difference_as_percent_of_the_mean_size": 7.4, "mean_absolute_difference_in_changes_between_members_as_percent_of_their_mean_size": 8.5}, "CCSD(T) against ωB97M-V": {"on_each_member's_sign": {"agree": 4, "disagree": 0}, "on_each_pair's_order": {"agree": 3, "disagree": 0, "too_close_to_tell": 3}, "mean_difference": 2.3, "mean_absolute_difference_as_percent_of_the_mean_size": 6.6, "mean_absolute_difference_in_changes_between_members_as_percent_of_their_mean_size": 15.7}, "ωB97M-V in C-PCM against ωB97M-V": {"on_each_member's_sign": {"agree": 4, "disagree": 0}, "on_each_pair's_order": {"agree": 3, "disagree": 0, "too_close_to_tell": 3}, "mean_difference": 3.3, "mean_absolute_difference_as_percent_of_the_mean_size": 9.5, "mean_absolute_difference_in_changes_between_members_as_percent_of_their_mean_size": 3.6}}}]}